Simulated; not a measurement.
{"formula": "InSn2I5", "space_group": "I4/mcm", "property": "band gap under pressure", "method": {"name": "r²SCAN+rVV10, from cells of slightly less and more volume with the shape and atoms relaxed, at 0 K", "program": "dft", "known_error": "In our tests of r²SCAN on nine mostly stiff crystals without moments, the gap's dE/d ln V was on average 1.0 eV from the measured one and its dE/dP 7 meV per GPa, though a soft crystal's error per GPa can be many times that."}, "notes": ["The slopes leave out spin–orbit coupling, which can change them.", "The remaining notes are on the crystal's structure and ground state.", "The gap of a halide in r²SCAN+rVV10 is typically 25 to 35% too narrow, by our tests.", "With spin–orbit coupling a gap in r²SCAN+rVV10 is usually too narrow, so it needn't be nearer the real one than the gap without."], "structure": {"cell": {"a": 8.766, "c": 15.226}, "sites": [["In", "4a", 0, 0, 0.25], ["Sn", "8h", 0.1724, 0.6724, 0], ["I", "4c", 0, 0, 0], ["I", "16l", 0.159, 0.659, 0.3584]], "relaxed_in": "r²SCAN+rVV10", "starting_structure": "a calculated one from the Materials Project"}, "values": {"gap_slope_with_pressure_meV_per_GPa": -92.6, "gap_slope_with_log_volume_eV": 1.52, "least_direct_gap_slope_with_log_volume_eV": 1.38, "hydrostatic_bulk_modulus_GPa": 16.4}, "ground_state": {"method": "r²SCAN+rVV10", "program": "dft", "energy_above_hull_meV_per_atom": 12, "band_gap_eV": 1.45, "band_gap_with_spin_orbit_eV": 1.34, "magnetic_order": "none"}, "notes_on_the_results": {"notes": ["With 2% less and more volume (steps of 0.02 in ln V), and the shape and atoms relaxed, the pressure changes by +0.35 and −0.31 GPa, which is a bulk modulus of 16.4 GPa. Each 1% of volume changes a by 0.30% and c by 0.39%.", "The r²SCAN+rVV10 gap changes by −30 meV when squeezed and by +31 meV when stretched, so dE/d ln V is 1.52 eV and dE/dP is −92.6 meV per GPa.", "The least direct gap changes by −26 meV when squeezed and by +29 meV when stretched, so its dE/d ln V is 1.38 eV and its dE/dP is −84.1 meV per GPa."]}, "run_times": {"this_property": ["r²SCAN+rVV10 relaxation in a fixed cell, 7 runs (16 atoms, 75 k-points): from 11 s (1 step) to 18 s (3 steps) on 16 vCPUs (AMD EPYC), summing to 95 s.", "r²SCAN+rVV10 single point with band energies, 3 runs (16 atoms, 16 k-points, bands at 18 k-points): 8 to 11 s each on 16 vCPUs (AMD EPYC), summing to 29 s.", "Together these used 33 vCPU-minutes."]}}